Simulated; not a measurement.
{"formula": "Na2Pr4O2Cl9", "space_group": "P2_1/m", "property": "phonon spectrum", "method": {"name": "harmonic phonons by finite displacements in r²SCAN", "program": "Our DFT code for the forces and phonopy 4.13 for the interpolation, with our own scripts for the force constants and sums", "known_error": "In our tests of r²SCAN on magnetic insulators, mostly with a U, the highest optical frequency at Γ, without any longitudinal shift, was typically 1% from the measured one and at worst 35% (17 crystals), and the entropy, which lacks the spins' part, up to 22% too low (4)."}, "notes": ["The force constants are from frozen waves at 8 distinct wavevectors, on a superlattice that is at least 16 Å across.", "The LO–TO splitting is from Born charges and ε∞ found by perturbation theory in our DFT code with PBEsol, on the crystal as relaxed in PBEsol, so the longitudinal modes and the highest frequency are less sure than the rest.", "The sums over the modes are given whether or not the crystal survives to each temperature, and leave out anharmonicity, thermal expansion and the spins' part.", "The sums also lack the part of the 4f electrons that are held in the core.", "An instability between the calculated wavevectors could be missed, as could a weak one to a uniform strain.", "The Debye temperature is that of a Debye spectrum with the same mean frequency, and can lie far from the usual one, which rests on the sound waves.", "The dispersion's lines are in the reciprocal axes of the conventional cell, and run from Γ up to the wave that doubles the primitive cell. A point with * is interpolated, which is least sure for the lowest branches, and can make a real mode imaginary. At ζ = 0 the longitudinal modes have their shift for that direction. Only the lowest and the highest modes are listed, and … stands for the rest.", "Wavevectors q are in the reciprocal axes of the conventional cell.", "Our tests of these vibrations against measurement had no crystal with a partly filled 4f shell in the core.", "The remaining notes are on the crystal's structure and ground state.", "Pr is calculated as trivalent, with its 4f electrons held in the core, so their moment and levels are left out. Its PAW file is pslibrary's, regenerated with an added f projector that was set by agreement with VASP.", "Pr's filled 4f level can really lie above the anions' bands, and narrow the gap greatly.", "r²SCAN can choose the wrong magnetic order, or give one to a crystal that really has none."], "caution": "The crystal's structure or ground state is in some doubt; see the notes after the results.", "structure": {"cell": {"a": 8.238, "b": 11.588, "c": 9.291, "beta": 106.98}, "sites": [["Na", "4f", 0.2265, 0.0169, 0.4319], ["Pr", "2e", 0.3668, 0.25, 0.7801], ["Pr", "2e", 0.3883, 0.25, 0.1646], ["Pr", "4f", 0.278, 0.5473, 0.9543], ["O", "4f", 0.4467, 0.1191, 0.9856], ["Cl", "2e", 0.3188, 0.25, 0.4581], ["Cl", "2e", 0.7376, 0.25, 0.8574], ["Cl", "2e", 0.7615, 0.25, 0.2472], ["Cl", "4f", 0.0966, 0.0799, 0.684], ["Cl", "4f", 0.1027, 0.0961, 0.121], ["Cl", "4f", 0.5008, 0.5035, 0.7009]], "relaxed_in": "r²SCAN", "starting_structure": "a measured one from the Crystallography Open Database"}, "values": {"has_imaginary_modes": false, "highest_frequency_cm-1": 523, "optical_frequencies_at_gamma_cm-1": [31, 45, 47, 54, 60, 64, 65, 68, 72, 75, 77, 78, 79, 84, 86, 90, 92, 94, 98, 98, 100, 100, 102, 103, 106, 106, 107, 112, 112, 114, 119, 121, 122, 124, 126, 127, 129, 131, 134, 139, 139, 142, 145, 146, 148, 151, 151, 152, 156, 157, 159, 161, 162, 163, 166, 166, 166, 169, 171, 173, 173, 174, 174, 177, 177, 181, 182, 185, 188, 189, 189, 191, 192, 196, 202, 205, 206, 207, 214, 215, 215, 218, 219, 227, 234, 241, 250, 345, 352, 365, 370, 376, 380, 397, 412, 441, 469, 495, 521], "frequencies_at_zone_boundary_cm-1": {"q = (0, 0, 1/2)": [23, 25, 25, 42, 46, 50, 55, 58, 62, 66, 67, 70, 74, 78, 79, 84, 84, 85, 86, 88, 91, 96, 98, 98, 102, 102, 104, 104, 109, 112, 117, 117, 120, 123, 123, 126, 127, 127, 127, 131, 136, 136, 137, 141, 143, 146, 146, 147, 150, 151, 153, 155, 156, 159, 161, 163, 164, 165, 165, 166, 167, 169, 169, 170, 171, 173, 176, 181, 182, 183, 184, 188, 189, 190, 192, 194, 196, 200, 201, 202, 207, 213, 213, 217, 220, 226, 238, 241, 244, 259, 345, 352, 365, 370, 376, 380, 401, 412, 442, 463, 492, 520], "q = (0, 1/2, 0)": [27, 27, 31, 31, 44, 44, 55, 55, 60, 60, 69, 69, 72, 72, 84, 84, 87, 87, 91, 91, 96, 96, 97, 97, 101, 101, 104, 104, 109, 109, 116, 116, 118, 118, 122, 122, 125, 125, 127, 127, 135, 135, 138, 138, 142, 142, 148, 148, 153, 153, 154, 154, 159, 159, 162, 162, 164, 164, 166, 166, 168, 168, 174, 174, 176, 176, 180, 180, 183, 183, 187, 187, 191, 191, 193, 193, 198, 198, 205, 205, 212, 212, 218, 218, 224, 224, 227, 227, 246, 246, 354, 354, 360, 360, 391, 391, 428, 428, 452, 452, 511, 511], "q = (1/2, 0, 0)": [27, 34, 35, 36, 47, 54, 57, 60, 61, 63, 68, 72, 73, 75, 77, 78, 80, 82, 88, 91, 92, 94, 95, 99, 99, 103, 104, 106, 107, 107, 110, 111, 117, 119, 120, 124, 125, 125, 127, 131, 132, 136, 139, 140, 144, 144, 148, 148, 150, 153, 154, 154, 156, 159, 159, 160, 163, 163, 164, 168, 168, 170, 171, 172, 173, 176, 176, 179, 182, 182, 186, 188, 189, 192, 192, 198, 198, 201, 203, 205, 212, 213, 213, 216, 222, 226, 228, 242, 252, 260, 345, 352, 365, 370, 376, 380, 397, 419, 456, 476, 487, 523], "q = (1/2, 0, 1/2)": [31, 36, 37, 42, 48, 58, 59, 61, 61, 63, 66, 69, 76, 77, 80, 81, 83, 86, 86, 91, 93, 95, 96, 96, 100, 101, 103, 106, 107, 111, 116, 117, 118, 119, 122, 123, 123, 126, 131, 132, 134, 138, 139, 143, 143, 145, 146, 148, 150, 150, 154, 154, 158, 159, 159, 161, 163, 165, 165, 165, 170, 170, 171, 174, 174, 174, 175, 177, 177, 181, 182, 184, 189, 190, 192, 194, 197, 200, 201, 201, 206, 209, 215, 216, 224, 224, 231, 242, 255, 264, 345, 352, 365, 370, 377, 381, 400, 418, 454, 465, 486, 521], "q = (0, 1/2, 1/2)": [34, 34, 39, 39, 42, 42, 54, 54, 59, 59, 67, 67, 78, 78, 79, 79, 90, 90, 92, 92, 95, 95, 101, 101, 103, 103, 109, 109, 111, 111, 115, 115, 118, 118, 120, 120, 126, 126, 127, 127, 134, 134, 143, 143, 145, 145, 147, 147, 148, 148, 153, 153, 157, 157, 160, 160, 164, 164, 165, 165, 169, 169, 171, 171, 175, 175, 177, 177, 180, 180, 184, 184, 189, 189, 193, 193, 199, 199, 201, 201, 211, 211, 214, 214, 223, 223, 238, 238, 248, 248, 354, 354, 360, 360, 393, 393, 427, 427, 429, 429, 510, 510], "q = (1/2, 1/2, 1/2)": [37, 37, 47, 47, 53, 53, 57, 57, 62, 62, 65, 65, 72, 72, 81, 81, 86, 86, 88, 88, 94, 94, 100, 100, 102, 102, 108, 108, 111, 111, 112, 112, 117, 117, 124, 124, 124, 124, 131, 131, 134, 134, 143, 143, 144, 144, 146, 146, 148, 148, 152, 152, 160, 160, 162, 162, 164, 164, 166, 166, 169, 169, 171, 171, 176, 176, 179, 179, 180, 180, 182, 182, 185, 185, 190, 190, 201, 201, 203, 203, 208, 208, 216, 216, 226, 226, 233, 233, 255, 255, 354, 354, 360, 360, 392, 392, 418, 418, 440, 440, 510, 510], "q = (1/2, 1/2, 0)": [39, 39, 42, 42, 45, 45, 54, 54, 63, 63, 67, 67, 71, 71, 83, 83, 84, 84, 88, 88, 90, 90, 100, 100, 101, 101, 107, 107, 110, 110, 115, 115, 119, 119, 121, 121, 124, 124, 125, 125, 130, 130, 141, 141, 142, 142, 147, 147, 152, 152, 153, 153, 160, 160, 162, 162, 162, 162, 165, 165, 169, 169, 175, 175, 175, 175, 177, 177, 180, 180, 190, 190, 191, 191, 193, 193, 197, 197, 204, 204, 212, 212, 218, 218, 226, 226, 230, 230, 252, 252, 354, 354, 360, 360, 391, 391, 422, 422, 442, 442, 512, 512]}, "dispersion_cm-1": {"(ζ, 0, 0)": {"ζ = 0": [0, 0, 0, 31, 45, 47, 54, 61, 64, 65, 68, 73, 75, 77, 78, 79, 84, "…", 412, 456, 471, 495, 521], "ζ = 1/4*": [19, 22, 27, 38, 45, 48, 55, 59, 62, 67, 70, 74, 74, 75, 75, "…", 415, 456, 473, 491, 522], "ζ = 1/2": [27, 34, 35, 36, 47, 54, 57, 60, 61, 63, 68, 72, 73, 75, 77, "…", 419, 456, 476, 487, 523]}, "(0, ζ, 0)": {"ζ = 0": [0, 0, 0, 31, 45, 47, 54, 60, 64, 65, 67, 73, 75, 77, 78, 79, 86, 86, "…", 429, 441, 469, 495, 521], "ζ = 1/4*": [14, 16, 28, 35, 38, 45, 51, 59, 63, 65, 68, 72, 72, 78, 79, "…", 436, 437, 464, 501, 518], "ζ = 1/2": [27, 27, 31, 31, 44, 44, 55, 55, 60, 60, 69, 69, 72, 72, 84, 84, 87, 87, 91, 91, 96, 96, 97, 97, 101, 101, 104, 104, 109, 109, "…", 360, 360, 391, 391, 428, 428, 452, 452, 511, 511]}, "(0, 0, ζ)": {"ζ = 0": [0, 0, 0, 31, 45, 47, 54, 60, 64, 65, 67, 73, 75, 77, 79, 79, 84, "…", 412, 441, 469, 495, 521], "ζ = 1/4*": [16, 17, 27, 35, 43, 47, 56, 60, 62, 64, 69, 73, 75, 77, 80, "…", 412, 441, 466, 493, 520], "ζ = 1/2": [23, 25, 25, 42, 46, 50, 55, 58, 62, 66, 67, 70, 74, 78, 79, "…", 412, 442, 463, 492, 520]}}, "density_of_states": {"bin_width_cm-1": 40, "percent_of_modes": [3, 11, 19, 20, 23, 10, 2, 0, 2, 4, 2, 2, 2, 0]}, "mean_frequency_cm-1": 171, "mean_frequency_by_element_cm-1": {"Na": 132, "Pr": 122, "O": 396, "Cl": 151}, "debye_temperature_of_the_mean_frequency_K": 328, "widest_gap_cm-1": 81, "branch_groups": [{"branches": 90, "range_cm-1": [0, 264], "kinetic_energy_percent": {"Cl": 60, "Pr": 26, "Na": 13}}, {"branches": 10, "range_cm-1": [345, 476], "kinetic_energy_percent": {"O": 94}}, {"branches": 2, "range_cm-1": [486, 523], "kinetic_energy_percent": {"O": 97}}], "zero_point_energy_meV_per_atom": 31.8, "vibrational_free_energy_meV_per_atom": {"50 K": 31, "100 K": 27, "200 K": 6, "298 K": -25, "600 K": -163, "1000 K": -406}, "vibrational_entropy_J_per_K_mol_atoms": {"50 K": 4.4, "100 K": 12.7, "200 K": 25.9, "298 K": 34.9, "600 K": 51.7, "1000 K": 64.3}, "isochoric_heat_capacity_J_per_K_mol_atoms": {"50 K": 8.0, "100 K": 16.0, "200 K": 21.5, "298 K": 23.2, "600 K": 24.5, "1000 K": 24.8}, "isochoric_specific_heat_at_298_K_J_per_g_K": 0.411, "mean_on_site_force_constant_N_per_m": {"Na": 26, "Pr": 162, "O": 155, "Cl": 55}, "rms_displacement_along_one_axis_at_298_K_Å": {"Na": 0.168, "Pr": 0.103, "O": 0.098, "Cl": 0.143}, "rms_displacement_along_one_axis_at_0_K_Å": {"Na": 0.079, "Pr": 0.037, "O": 0.056, "Cl": 0.063}, "rms_displacement_by_axis_at_298_K_Å": {"Na": {"a": 0.165, "b": 0.185, "c": 0.156}, "Pr": {"a": 0.098, "b": 0.093, "c": 0.118}, "O": {"a": 0.102, "b": 0.091, "c": 0.101}, "Cl": {"a": 0.148, "b": 0.146, "c": 0.134}}}, "ground_state": {"method": "r²SCAN", "program": "our DFT code", "energy_above_hull_meV_per_atom": 34, "magnetic_order_without_4f_moments": "ferromagnetic", "kind_of_order_is_decided_in_this_method": false}, "notes_on_the_results": {"notes": ["The optical frequencies at Γ are without the shift of the longitudinal modes, which takes none above the highest.", "The zone's boundary is listed only where a wave doubles the cell. The softest mode there has 57% of its kinetic energy on Cl, 32% on Pr and 11% on Na. Cl moves furthest.", "The forces are those of its calculated ferromagnetic order at 0 K.", "The remaining notes are on the crystal's structure and ground state.", "The magnetic order is undecided, since a rougher run with opposed spins, which are slight within the atomic spheres, ended near or below parallel spins and wasn't followed up.", "Where a spin is spread over several atoms, as here, the gap in r²SCAN was typically about half of HSE06's in our tests."]}, "run_times": {"this_property": ["Our DFT code, r²SCAN single point, 250 runs (spin-polarised): from 71 s (34 atoms, 64 k-points) to 18 min (68 atoms, 32 k-points) on 16 vCPUs, summing to 30 h.", "Our DFT code, PBEsol single point (34 atoms, 12 k-points, spin-polarised): 97 s on 4 vCPUs (Intel Xeon).", "Our DFT code, PBEsol single point, 2 runs (34 atoms, spin-polarised): 61 s (48 k-points) and 81 s (64 k-points) on 16 vCPUs (Intel Xeon).", "Our DFT code, PBEsol relaxation (34 atoms, 24 k-points, spin-polarised, 7 steps): 3.7 min on 16 vCPUs (Intel Xeon).", "Our DFT code, PBEsol single point with band energies, 3 runs (34 atoms, 48 k-points, spin-polarised): from 96 s (bands at 24 k-points) to 3.2 min (bands at 45 k-points) on 16 vCPUs (Intel Xeon), summing to 7.3 min.", "Our DFT code, PBEsol DFPT permittivity and Born charges with their ground state (34 atoms, 48 k-points, 840-point k-mesh for the field's response in a reduced basis, spin-polarised): 18 min on 32 vCPUs (Intel Xeon).", "phonopy, phonon spectrum and thermal properties from given force constants (34 atoms): 8 s on 4 vCPUs (AMD EPYC).", "phonopy, phonon density of states from given force constants (34 atoms): 3 s on 4 vCPUs (AMD EPYC).", "phonopy, phonon dispersion from given force constants (34 atoms): 2 s on 4 vCPUs (AMD EPYC).", "Together these used 500 vCPU-hours."]}}